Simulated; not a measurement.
{"series": "Core levels after adsorption of the hydrides of group 16 on fluorinated monoclinic HfO₂(-111), with 18.3 F per nm²", "what_changes": "the element", "about": "These values are gathered from the members' own records, and the series may have further members that aren't given here. A pair of members is compared in the methods that have both. The methods disagree on it if two put it in opposite orders, each by more than any stated margin, and it's otherwise too close to tell if one is within that margin. Signs are counted likewise. A percentage is null where the mean size is within the margin. Agreement between methods doesn't show that they're right.", "quantities": [{"quantity": "shift of the named atom's line from the free molecule's, in eV", "methods_and_checks": ["Plane-wave PAW DFT in VASP 6.6.1, as the difference of total energies with and without a core hole, corrected on a surface for the hole's periodic images. Each functional takes the same structure, which r²SCAN+rVV10 in our DFT code relaxed, mostly from a learned potential's proposal. Each element's binding energies are tied to one measured line, so the functionals' agreement on their size shows little, and it's their changes between members that test them. The runs have a frozen core, and on our test molecules r²SCAN's 2p shifts of Al, Si, P and S were on average 6 to 7% larger than all-electron PySCF's, by up to 0.6 eV, and some metals' were off by as large a share or more. A small shift whose initial- and final-state parts nearly cancel can be off by a larger one. A member with unlike atoms of an element gives the sort that its note names. Unless the quantity names an element, that atom can be of another element from one member to the next, as the one that binds comes first. Outside metals each face has its own zero, its vacuum level, so a change of binding energy between faces includes that of their potentials, and spectra wouldn't show it as it stands. Members can differ in their site and coverage, and their own records have the known errors."], "members": [{"member": "H2O", "note": "1s of O in H2O, bonded to 2 H, and to Hf of the surface; counted from free H2O's O bonded to 2 H; its sort is unchecked against measurements", "r²SCAN": 0.98, "HSE06": 1.03, "PBEsol": 0.81}, {"member": "H2S", "note": "2p3/2 of S in H2S, bonded to 2 H, and to Hf of the surface; counted from free H2S's S bonded to 2 H; its sort is unchecked against measurements", "r²SCAN": 0.3, "HSE06": 0.36, "PBEsol": 0.21}], "agreement": {"margin": 0.1, "all methods": {"on_each_member's_sign": {"agree": 2, "disagree": 0}, "on_each_pair's_order": {"agree": 1, "disagree": 0}}, "HSE06 against r²SCAN": {"on_each_member's_sign": {"agree": 2, "disagree": 0}, "on_each_pair's_order": {"agree": 1, "disagree": 0}, "mean_difference": 0.055, "mean_absolute_difference_as_percent_of_the_mean_size": 8.6, "mean_absolute_difference_in_changes_between_members_as_percent_of_their_mean_size": 1.5}, "PBEsol against r²SCAN": {"on_each_member's_sign": {"agree": 2, "disagree": 0}, "on_each_pair's_order": {"agree": 1, "disagree": 0}, "mean_difference": -0.13, "mean_absolute_difference_as_percent_of_the_mean_size": 20.3, "mean_absolute_difference_in_changes_between_members_as_percent_of_their_mean_size": 11.8}}}, {"quantity": "shift from the substrate's own line, of a surface atom that the species has changed, in eV", "methods_and_checks": ["Plane-wave PAW DFT in VASP 6.6.1, as the difference of total energies with and without a core hole, corrected on a surface for the hole's periodic images. Each functional takes the same structure, which r²SCAN+rVV10 in our DFT code relaxed, mostly from a learned potential's proposal. Each element's binding energies are tied to one measured line, so the functionals' agreement on their size shows little, and it's their changes between members that test them. The runs have a frozen core, and on our test molecules r²SCAN's 2p shifts of Al, Si, P and S were on average 6 to 7% larger than all-electron PySCF's, by up to 0.6 eV, and some metals' were off by as large a share or more. A small shift whose initial- and final-state parts nearly cancel can be off by a larger one. A member with unlike atoms of an element gives the sort that its note names. Unless the quantity names an element, that atom can be of another element from one member to the next, as the one that binds comes first. Outside metals each face has its own zero, its vacuum level, so a change of binding energy between faces includes that of their potentials, and spectra wouldn't show it as it stands. Members can differ in their site and coverage, and their own records have the known errors."], "members": [{"member": "H2O", "note": "4f7/2 of surface Hf bonded to 3 O and 4 F, and to O of the species; its sort is unchecked against measurements", "r²SCAN": 1.09, "HSE06": 1.13, "PBEsol": 1.04}, {"member": "H2S", "note": "4f7/2 of surface Hf bonded to 3 O and 4 F, and to S of the species; its sort is unchecked against measurements", "r²SCAN": 0.95, "HSE06": 0.98, "PBEsol": 0.91}], "agreement": {"margin": 0.1, "all methods": {"on_each_member's_sign": {"agree": 2, "disagree": 0}, "on_each_pair's_order": {"agree": 1, "disagree": 0}}, "HSE06 against r²SCAN": {"on_each_member's_sign": {"agree": 2, "disagree": 0}, "on_each_pair's_order": {"agree": 1, "disagree": 0}, "mean_difference": 0.035, "mean_absolute_difference_as_percent_of_the_mean_size": 3.4, "mean_absolute_difference_in_changes_between_members_as_percent_of_their_mean_size": 7.1}, "PBEsol against r²SCAN": {"on_each_member's_sign": {"agree": 2, "disagree": 0}, "on_each_pair's_order": {"agree": 1, "disagree": 0}, "mean_difference": -0.045, "mean_absolute_difference_as_percent_of_the_mean_size": 4.4, "mean_absolute_difference_in_changes_between_members_as_percent_of_their_mean_size": 7.1}}}]}